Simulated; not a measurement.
{"material": "amorphous Ti₀.₉Si₀.₁O₂ on 4H-SiC", "family": "amorphous insulators on GaN and silicon carbide", "design": {"channel": "4H-SiC", "host": "Ti", "guest": "Si", "share": 0.1, "nitrogen": 0}, "what": "one periodic stack of amorphous Ti₀.₉Si₀.₁O₂ and 4H-SiC(0001), with two interfaces", "formula": "Ti29C120H24O76Si123", "method": "Quenched from the melt with the learned potential PET-MAD, and partly relaxed in r²SCAN with the channel's inner planes held. The barriers use this stack's line-up, HSE06 edges for the channel, and dielectric-dependent PBE0 edges for the vibrating glass. The channel is two mirrored halves, whose backs are capped with hydrogen and face each other across a gap.", "check_against_measurements": {"summary": "Barriers for holes were compared with 18 photoemission values from three groups, mostly of simple oxides on GaN. A change of insulator within one group's values was 0.63 eV off, against 1.03 eV for predicting no change, but among the metal oxides alone it was hardly better than predicting no change. Barriers for electrons failed the same check (1.6 eV off, no better than no change), and oxynitrides, the interface's own dipole and the other properties are unchecked.", "properties": {"barrier for holes": {"bar": "missed, with an error in a change of 0.63 eV, where 0.5 was allowed and predicting no change gives 1.03", "least_change_taken_as_resolved": "0.65 eV"}}, "failed": {"barrier for electrons": "an error in a change of 1.63 eV, against a bar of 0.50 and 1.60 for predicting no change"}}, "caveats": ["The hybrid's gaps of these glasses can miss those of real films by about 2 eV either way. Silica's is 9.9 eV against a measured 8.9 (Afanas'ev and Stesmans, 2000), and MgO's barriers on GaN are 2.3 eV for holes and 0.1 for electrons, against a measured 1.2 and 2.8 (Supardan and colleagues, 2019)."], "caution": "Some of these results are doubtful; see the notes after them.", "quench_ps": 14.1, "barriers_ev": {"electrons": -0.549, "holes": 2.413}, "r2scan_gap_at_one_k_point_ev": 1.058, "largest_force_left_ev_angstrom": 0.027, "structure_from_learned_potential": {"lattice_angstrom": [[9.228, 5.328, 0.0], [-9.228, 5.328, 0.0], [0.0, 0.0, 44.733]], "sites_fractional": [["Si", 0.9979, 0.4993, 0.6122], ["Si", 0.1647, 0.8361, 0.6134], ["Si", 0.0024, 0.9993, 0.6135], ["Si", 0.1669, 0.3344, 0.6116], ["Si", 0.3291, 0.6618, 0.611], ["Si", 0.3387, 0.1724, 0.6121], ["Si", 0.4977, 0.5001, 0.6117], ["Si", 0.6675, 0.832, 0.6133], ["Si", 0.5031, 0.0005, 0.6136], ["Si", 0.6684, 0.3305, 0.6128], ["Si", 0.8351, 0.6634, 0.6129], ["Si", 0.8319, 0.1668, 0.613], ["C", 0.1647, 0.6693, 0.5989], ["C", 0.3343, 0.0007, 0.6], ["C", 0.1675, 0.1665, 0.599], ["C", 0.3326, 0.4984, 0.5966], ["C", 0.4999, 0.832, 0.5994], ["C", 0.5042, 0.3366, 0.5984], ["C", 0.6679, 0.6661, 0.5995], ["C", 0.8352, 0.0001, 0.5999], ["C", 0.6663, 0.1648, 0.5978], ["C", 0.8321, 0.4975, 0.5981], ["C", 0.9994, 0.8332, 0.5985], ["C", 0.9992, 0.3331, 0.5989], ["Si", 0.166, 0.6674, 0.5565], ["Si", 0.3335, 0.9999, 0.5569], ["Si", 0.1666, 0.1664, 0.5565], ["Si", 0.3332, 0.4996, 0.5555], ["Si", 0.5003, 0.8334, 0.5567], ["Si", 0.501, 0.3341, 0.5563], ["Si", 0.6669, 0.6666, 0.5567], ["Si", 0.8337, 1.0, 0.5569], ["Si", 0.6666, 0.1664, 0.5563], ["Si", 0.8328, 0.4993, 0.5563], ["Si", 0.9999, 0.8333, 0.5564], ["Si", 0.9995, 0.3333, 0.5565], ["C", 0.1667, 0.5, 0.5424], ["C", 0.3333, 0.8333, 0.5424], ["C", 0.1667, 1.0, 0.5424], ["C", 0.3333, 0.3333, 0.5424], ["C", 0.5, 0.6667, 0.5424], ["C", 0.5, 0.1667, 0.5424], ["C", 0.6667, 0.5, 0.5424], ["C", 0.8333, 0.8333, 0.5424], ["C", 0.6667, 1.0, 0.5424], ["C", 0.8333, 0.3333, 0.5424], ["C", 0.0, 0.6667, 0.5424], ["C", 0.0, 0.1667, 0.5424], ["Si", 0.1667, 0.5, 0.5], ["Si", 0.3333, 0.8333, 0.5], ["Si", 0.1667, 1.0, 0.5], ["Si", 0.3333, 0.3333, 0.5], ["Si", 0.5, 0.6667, 0.5], ["Si", 0.5, 0.1667, 0.5], ["Si", 0.6667, 0.5, 0.5], ["Si", 0.8333, 0.8333, 0.5], ["Si", 0.6667, 1.0, 0.5], ["Si", 0.8333, 0.3333, 0.5], ["Si", 0.0, 0.6667, 0.5], ["Si", 0.0, 0.1667, 0.5], ["C", 0.1667, 0.6667, 0.4859], ["C", 0.3333, 0.0, 0.4859], ["C", 0.1667, 0.1667, 0.4859], ["C", 0.3333, 0.5, 0.4859], ["C", 0.5, 0.8333, 0.4859], ["C", 0.5, 0.3333, 0.4859], ["C", 0.6667, 0.6667, 0.4859], ["C", 0.8333, 0.0, 0.4859], ["C", 0.6667, 0.1667, 0.4859], ["C", 0.8333, 0.5, 0.4859], ["C", 0.0, 0.8333, 0.4859], ["C", 0.0, 0.3333, 0.4859], ["Si", 0.1667, 0.6667, 0.4437], ["Si", 0.3333, 0.0, 0.4437], ["Si", 0.1667, 0.1667, 0.4437], ["Si", 0.3333, 0.5, 0.4437], ["Si", 0.5, 0.8333, 0.4437], ["Si", 0.5, 0.3333, 0.4437], ["Si", 0.6667, 0.6667, 0.4437], ["Si", 0.8333, 0.0, 0.4437], ["Si", 0.6667, 0.1667, 0.4437], ["Si", 0.8333, 0.5, 0.4437], ["Si", 0.0, 0.8333, 0.4437], ["Si", 0.0, 0.3333, 0.4437], ["C", 1.0, 0.5, 0.4298], ["C", 0.1667, 0.8333, 0.4298], ["C", 0.0, 0.0, 0.4298], ["C", 0.1667, 0.3333, 0.4298], ["C", 0.3333, 0.6667, 0.4298], ["C", 0.3333, 0.1667, 0.4298], ["C", 0.5, 0.5, 0.4298], ["C", 0.6667, 0.8333, 0.4298], ["C", 0.5, 1.0, 0.4298], ["C", 0.6667, 0.3333, 0.4298], ["C", 0.8333, 0.6667, 0.4298], ["C", 0.8333, 0.1667, 0.4298], ["Si", 1.0, 0.5, 0.3875], ["Si", 0.1667, 0.8333, 0.3875], ["Si", 0.0, 0.0, 0.3875], ["Si", 0.1667, 0.3333, 0.3875], ["Si", 0.3333, 0.6667, 0.3875], ["Si", 0.3333, 0.1667, 0.3875], ["Si", 0.5, 0.5, 0.3875], ["Si", 0.6667, 0.8333, 0.3875], ["Si", 0.5, 1.0, 0.3875], ["Si", 0.6667, 0.3333, 0.3875], ["Si", 0.8333, 0.6667, 0.3875], ["Si", 0.8333, 0.1667, 0.3875], ["C", 0.1667, 0.6667, 0.3734], ["C", 0.3333, 0.0, 0.3734], ["C", 0.1667, 0.1667, 0.3734], ["C", 0.3333, 0.5, 0.3734], ["C", 0.5, 0.8333, 0.3734], ["C", 0.5, 0.3333, 0.3734], ["C", 0.6667, 0.6667, 0.3734], ["C", 0.8333, 0.0, 0.3734], ["C", 0.6667, 0.1667, 0.3734], ["C", 0.8333, 0.5, 0.3734], ["C", 0.0, 0.8333, 0.3734], ["C", 0.0, 0.3333, 0.3734], ["H", 0.1667, 0.6667, 0.3495], ["H", 0.3333, 0.0, 0.3495], ["H", 0.1667, 0.1667, 0.3495], ["H", 0.3333, 0.5, 0.3495], ["H", 0.5, 0.8333, 0.3495], ["H", 0.5, 0.3333, 0.3495], ["H", 0.6667, 0.6667, 0.3495], ["H", 0.8333, 0.0, 0.3495], ["H", 0.6667, 0.1667, 0.3495], ["H", 0.8333, 0.5, 0.3495], ["H", 0.0, 0.8333, 0.3495], ["H", 0.0, 0.3333, 0.3495], ["Si", 0.9967, 0.5024, 0.0004], ["Si", 0.1579, 0.8354, 0.9982], ["Si", 0.9984, 0.0049, 0.0001], ["Si", 0.1603, 0.3348, 0.0003], ["Si", 0.33, 0.674, 0.9991], ["Si", 0.3306, 0.1742, 0.9993], ["Si", 0.5013, 0.5046, 0.0005], ["Si", 0.662, 0.8349, 0.0002], ["Si", 0.5006, 0.0069, 0.9993], ["Si", 0.6626, 0.3363, 0.0003], ["Si", 0.8297, 0.6732, 0.9996], ["Si", 0.8295, 0.1729, 0.9996], ["C", 0.1633, 0.6711, 0.0136], ["C", 0.3296, 0.0034, 0.012], ["C", 0.1645, 0.1705, 0.0145], ["C", 0.3309, 0.5043, 0.0125], ["C", 0.4969, 0.8379, 0.0139], ["C", 0.4973, 0.3362, 0.0148], ["C", 0.6645, 0.6705, 0.0151], ["C", 0.8302, 0.0044, 0.0131], ["C", 0.6647, 0.1713, 0.0148], ["C", 0.8301, 0.5047, 0.0134], ["C", 0.996, 0.8372, 0.0144], ["C", 0.9964, 0.3359, 0.015], ["Si", 0.1663, 0.6677, 0.0558], ["Si", 0.3325, 0.0005, 0.0552], ["Si", 0.1665, 0.1671, 0.0563], ["Si", 0.3329, 0.5009, 0.0556], ["Si", 0.4994, 0.8341, 0.056], ["Si", 0.4995, 0.3335, 0.0564], ["Si", 0.6666, 0.6673, 0.0565], ["Si", 0.8329, 0.0008, 0.0557], ["Si", 0.6665, 0.1674, 0.0563], ["Si", 0.8327, 0.5009, 0.0559], ["Si", 0.9994, 0.8339, 0.0561], ["Si", 0.9992, 0.3334, 0.0564], ["C", 0.1667, 0.5, 0.0702], ["C", 0.3333, 0.8333, 0.0702], ["C", 0.1667, 1.0, 0.0702], ["C", 0.3333, 0.3333, 0.0702], ["C", 0.5, 0.6667, 0.0702], ["C", 0.5, 0.1667, 0.0702], ["C", 0.6667, 0.5, 0.0702], ["C", 0.8333, 0.8333, 0.0702], ["C", 0.6667, 1.0, 0.0702], ["C", 0.8333, 0.3333, 0.0702], ["C", 0.0, 0.6667, 0.0702], ["C", 0.0, 0.1667, 0.0702], ["Si", 0.1667, 0.5, 0.1126], ["Si", 0.3333, 0.8333, 0.1126], ["Si", 0.1667, 1.0, 0.1126], ["Si", 0.3333, 0.3333, 0.1126], ["Si", 0.5, 0.6667, 0.1126], ["Si", 0.5, 0.1667, 0.1126], ["Si", 0.6667, 0.5, 0.1126], ["Si", 0.8333, 0.8333, 0.1126], ["Si", 0.6667, 1.0, 0.1126], ["Si", 0.8333, 0.3333, 0.1126], ["Si", 0.0, 0.6667, 0.1126], ["Si", 0.0, 0.1667, 0.1126], ["C", 0.1667, 0.6667, 0.1267], ["C", 0.3333, 0.0, 0.1267], ["C", 0.1667, 0.1667, 0.1267], ["C", 0.3333, 0.5, 0.1267], ["C", 0.5, 0.8333, 0.1267], ["C", 0.5, 0.3333, 0.1267], ["C", 0.6667, 0.6667, 0.1267], ["C", 0.8333, 0.0, 0.1267], ["C", 0.6667, 0.1667, 0.1267], ["C", 0.8333, 0.5, 0.1267], ["C", 0.0, 0.8333, 0.1267], ["C", 0.0, 0.3333, 0.1267], ["Si", 0.1667, 0.6667, 0.1689], ["Si", 0.3333, 0.0, 0.1689], ["Si", 0.1667, 0.1667, 0.1689], ["Si", 0.3333, 0.5, 0.1689], ["Si", 0.5, 0.8333, 0.1689], ["Si", 0.5, 0.3333, 0.1689], ["Si", 0.6667, 0.6667, 0.1689], ["Si", 0.8333, 0.0, 0.1689], ["Si", 0.6667, 0.1667, 0.1689], ["Si", 0.8333, 0.5, 0.1689], ["Si", 0.0, 0.8333, 0.1689], ["Si", 0.0, 0.3333, 0.1689], ["C", 1.0, 0.5, 0.1828], ["C", 0.1667, 0.8333, 0.1828], ["C", 0.0, 0.0, 0.1828], ["C", 0.1667, 0.3333, 0.1828], ["C", 0.3333, 0.6667, 0.1828], ["C", 0.3333, 0.1667, 0.1828], ["C", 0.5, 0.5, 0.1828], ["C", 0.6667, 0.8333, 0.1828], ["C", 0.5, 1.0, 0.1828], ["C", 0.6667, 0.3333, 0.1828], ["C", 0.8333, 0.6667, 0.1828], ["C", 0.8333, 0.1667, 0.1828], ["Si", 1.0, 0.5, 0.2251], ["Si", 0.1667, 0.8333, 0.2251], ["Si", 0.0, 0.0, 0.2251], ["Si", 0.1667, 0.3333, 0.2251], ["Si", 0.3333, 0.6667, 0.2251], ["Si", 0.3333, 0.1667, 0.2251], ["Si", 0.5, 0.5, 0.2251], ["Si", 0.6667, 0.8333, 0.2251], ["Si", 0.5, 1.0, 0.2251], ["Si", 0.6667, 0.3333, 0.2251], ["Si", 0.8333, 0.6667, 0.2251], ["Si", 0.8333, 0.1667, 0.2251], ["C", 0.1667, 0.6667, 0.2392], ["C", 0.3333, 0.0, 0.2392], ["C", 0.1667, 0.1667, 0.2392], ["C", 0.3333, 0.5, 0.2392], ["C", 0.5, 0.8333, 0.2392], ["C", 0.5, 0.3333, 0.2392], ["C", 0.6667, 0.6667, 0.2392], ["C", 0.8333, 0.0, 0.2392], ["C", 0.6667, 0.1667, 0.2392], ["C", 0.8333, 0.5, 0.2392], ["C", 0.0, 0.8333, 0.2392], ["C", 0.0, 0.3333, 0.2392], ["H", 0.1667, 0.6667, 0.2632], ["H", 0.3333, 0.0, 0.2632], ["H", 0.1667, 0.1667, 0.2632], ["H", 0.3333, 0.5, 0.2632], ["H", 0.5, 0.8333, 0.2632], ["H", 0.5, 0.3333, 0.2632], ["H", 0.6667, 0.6667, 0.2632], ["H", 0.8333, 0.0, 0.2632], ["H", 0.6667, 0.1667, 0.2632], ["H", 0.8333, 0.5, 0.2632], ["H", 0.0, 0.8333, 0.2632], ["H", 0.0, 0.3333, 0.2632], ["O", 0.8177, 0.8146, 0.917], ["O", 0.8434, 0.5427, 0.7072], ["O", 0.5239, 0.5084, 0.9645], ["O", 0.9028, 0.1942, 0.7597], ["O", 0.5132, 0.1689, 0.8513], ["O", 0.9857, 0.0283, 0.8084], ["O", 0.327, 0.6919, 0.9627], ["Ti", 0.4328, 0.4833, 0.8897], ["Si", 0.1385, 0.8072, 0.8787], ["O", 0.6703, 0.3121, 0.6493], ["Ti", 0.9208, 0.0296, 0.7718], ["O", 0.0398, 0.7405, 0.7523], ["Ti", 0.6709, 0.1638, 0.6719], ["O", 0.0117, 0.0131, 0.9636], ["O", 0.722, 0.5137, 0.7561], ["O", 0.4861, 0.8762, 0.8464], ["O", 0.4595, 0.7162, 0.7483], ["O", 0.1451, 0.6541, 0.6959], ["O", 0.5536, 0.6182, 0.788], ["O", 0.8515, 0.657, 0.6489], ["O", 0.5918, 0.0189, 0.906], ["Ti", 0.74, 0.1283, 0.7385], ["O", 0.4307, 0.6806, 0.6939], ["Ti", 0.6658, 0.3728, 0.7213], ["O", 0.3314, 0.2025, 0.9628], ["O", 0.8431, 0.2939, 0.9111], ["O", 0.2159, 0.0621, 0.6945], ["O", 0.3279, 0.3281, 0.9138], ["Ti", 0.3927, 0.2345, 0.6872], ["O", 0.3661, 0.2015, 0.745], ["Ti", 0.3527, 0.5848, 0.7775], ["O", 0.0666, 0.0883, 0.7453], ["O", 0.5201, 0.1779, 0.7003], ["O", 0.8246, 0.1907, 0.9631], ["O", 0.7065, 0.7472, 0.7164], ["O", 0.7773, 0.2712, 0.7094], ["O", 0.4747, 0.6602, 0.915], ["Ti", 0.6626, 0.6947, 0.9369], ["O", 0.6713, 0.8277, 0.6501], ["Ti", 0.6625, 0.5207, 0.7948], ["Ti", 0.1077, 0.0758, 0.8408], ["O", 0.5545, 0.4205, 0.7027], ["O", 0.0606, 0.1946, 0.8591], ["O", 0.1167, 0.6977, 0.8495], ["O", 0.2917, 0.6623, 0.8075], ["O", 0.127, 0.0153, 0.9164], ["O", 0.5221, 0.0263, 0.9633], ["O", 0.2659, 0.3961, 0.7678], ["Ti", 0.8857, 0.711, 0.7324], ["O", 0.2874, 0.1807, 0.8263], ["O", 0.31, 0.6327, 0.6466], ["Ti", 0.651, 0.7626, 0.756], ["O", 0.5382, 0.2255, 0.9156], ["O", 0.1764, 0.3451, 0.6481], ["O", 0.0073, 0.5605, 0.7977], ["Ti", 0.3263, 0.493, 0.6684], ["O", 0.99, 0.5049, 0.6488], ["Si", 0.4551, 0.2696, 0.8368], ["Ti", 0.6483, 0.1577, 0.9351], ["O", 0.4741, 0.4035, 0.8573], ["O", 0.7655, 0.113, 0.8585], ["O", 0.3606, 0.9076, 0.7236], ["O", 0.2853, 0.3486, 0.7024], ["Ti", 0.3144, 0.6804, 0.9224], ["O", 0.2959, 0.9201, 0.7811], ["O", 0.947, 0.398, 0.8537], ["Ti", 0.9308, 0.2444, 0.8759], ["O", 0.1294, 0.8286, 0.9624], ["O", 0.3426, 0.5733, 0.865], ["O", 0.7086, 0.9481, 0.7631], ["O", 0.1367, 0.3189, 0.9641], ["O", 0.5994, 0.1546, 0.757], ["Ti", 0.2337, 0.2585, 0.7395], ["O", 0.9879, 0.8115, 0.6967], ["O", 0.6719, 0.9959, 0.7031], ["O", 0.5972, 0.5123, 0.9113], ["Ti", 0.3999, 0.0467, 0.7514], ["O", 0.1486, 0.8426, 0.6513], ["Ti", 0.1584, 0.7176, 0.7788], ["O", 0.8265, 0.6909, 0.963], ["Ti", 0.9949, 0.8403, 0.935], ["O", 0.1339, 0.9379, 0.8612], ["O", 0.8443, 0.8092, 0.7652], ["Ti", 0.6256, 0.8175, 0.6888], ["O", 0.5203, 0.0104, 0.6502], ["Ti", 0.3185, 0.7093, 0.8495], ["Ti", 0.9433, 0.5429, 0.8343], ["O", 0.0168, 0.995, 0.6505], ["O", 0.5405, 0.3398, 0.805], ["Ti", 0.5028, 0.3427, 0.9374], ["O", 0.4768, 0.4989, 0.6487], ["O", 0.6464, 0.3263, 0.9638], ["O", 0.818, 0.1665, 0.6495], ["O", 0.3587, 0.1938, 0.6481], ["Si", 0.0973, 0.9388, 0.6734], ["Ti", 0.9955, 0.3555, 0.9382], ["Ti", 0.1475, 0.1714, 0.9348], ["O", 0.2068, 0.6165, 0.7532], ["Ti", 0.5768, 0.0473, 0.8666], ["O", 0.9934, 0.4879, 0.9644], ["Ti", 0.9732, 0.6244, 0.6751], ["Ti", 0.3033, 0.7212, 0.7171], ["O", 0.287, 0.8036, 0.8901], ["O", 0.0253, 0.2152, 0.9141], ["O", 0.7898, 0.5737, 0.8255], ["O", 0.652, 0.8189, 0.9642], ["O", 0.158, 0.5128, 0.917], ["O", 0.0183, 0.734, 0.9041]]}, "structure_after_r2scan": {"lattice_angstrom": [[9.228, 5.328, 0.0], [-9.228, 5.328, 0.0], [0.0, 0.0, 44.733]], "sites_fractional": [["Si", 0.9995, 0.4975, 0.6118], ["Si", 0.1658, 0.8339, 0.6132], ["Si", 0.0041, 0.9976, 0.6137], ["Si", 0.1679, 0.3324, 0.6117], ["Si", 0.331, 0.66, 0.6115], ["Si", 0.3394, 0.1699, 0.6118], ["Si", 0.4987, 0.4978, 0.6116], ["Si", 0.6683, 0.8299, 0.6135], ["Si", 0.5041, 0.9986, 0.6135], ["Si", 0.6698, 0.3284, 0.6129], ["Si", 0.8363, 0.6619, 0.6127], ["Si", 0.8334, 0.1648, 0.613], ["C", 0.1667, 0.6676, 0.5991], ["C", 0.3352, 0.9987, 0.5999], ["C", 0.1684, 0.1649, 0.5991], ["C", 0.3336, 0.4968, 0.5967], ["C", 0.5008, 0.8302, 0.5996], ["C", 0.5052, 0.3345, 0.5985], ["C", 0.6688, 0.6643, 0.5996], ["C", 0.8363, 0.9981, 0.6002], ["C", 0.6675, 0.1631, 0.5978], ["C", 0.8331, 0.4959, 0.5981], ["C", 0.0005, 0.8318, 0.5985], ["C", 0.0004, 0.3312, 0.5988], ["Si", 0.1664, 0.6673, 0.5565], ["Si", 0.3336, 0.9994, 0.5568], ["Si", 0.1668, 0.1662, 0.5565], ["Si", 0.3333, 0.4993, 0.5556], ["Si", 0.5004, 0.833, 0.5568], ["Si", 0.5013, 0.3339, 0.5563], ["Si", 0.667, 0.6662, 0.5567], ["Si", 0.8339, 0.9996, 0.557], ["Si", 0.6668, 0.1661, 0.5562], ["Si", 0.8328, 0.4989, 0.5563], ["Si", 0.0, 0.8331, 0.5564], ["Si", 0.9996, 0.3328, 0.5564], ["C", 0.1667, 0.5, 0.5424], ["C", 0.3333, 0.8333, 0.5424], ["C", 0.1667, 1.0, 0.5424], ["C", 0.3333, 0.3333, 0.5424], ["C", 0.5, 0.6667, 0.5424], ["C", 0.5, 0.1667, 0.5424], ["C", 0.6667, 0.5, 0.5424], ["C", 0.8333, 0.8333, 0.5424], ["C", 0.6667, 1.0, 0.5424], ["C", 0.8333, 0.3333, 0.5424], ["C", 0.0, 0.6667, 0.5424], ["C", 0.0, 0.1667, 0.5424], ["Si", 0.1667, 0.5, 0.5], ["Si", 0.3333, 0.8333, 0.5], ["Si", 0.1667, 1.0, 0.5], ["Si", 0.3333, 0.3333, 0.5], ["Si", 0.5, 0.6667, 0.5], ["Si", 0.5, 0.1667, 0.5], ["Si", 0.6667, 0.5, 0.5], ["Si", 0.8333, 0.8333, 0.5], ["Si", 0.6667, 1.0, 0.5], ["Si", 0.8333, 0.3333, 0.5], ["Si", 0.0, 0.6667, 0.5], ["Si", 0.0, 0.1667, 0.5], ["C", 0.1667, 0.6667, 0.4859], ["C", 0.3333, 0.0, 0.4859], ["C", 0.1667, 0.1667, 0.4859], ["C", 0.3333, 0.5, 0.4859], ["C", 0.5, 0.8333, 0.4859], ["C", 0.5, 0.3333, 0.4859], ["C", 0.6667, 0.6667, 0.4859], ["C", 0.8333, 0.0, 0.4859], ["C", 0.6667, 0.1667, 0.4859], ["C", 0.8333, 0.5, 0.4859], ["C", 0.0, 0.8333, 0.4859], ["C", 0.0, 0.3333, 0.4859], ["Si", 0.1667, 0.6667, 0.4437], ["Si", 0.3333, 0.0, 0.4437], ["Si", 0.1667, 0.1667, 0.4437], ["Si", 0.3333, 0.5, 0.4437], ["Si", 0.5, 0.8333, 0.4437], ["Si", 0.5, 0.3333, 0.4437], ["Si", 0.6667, 0.6667, 0.4437], ["Si", 0.8333, 0.0, 0.4437], ["Si", 0.6667, 0.1667, 0.4437], ["Si", 0.8333, 0.5, 0.4437], ["Si", 0.0, 0.8333, 0.4437], ["Si", 0.0, 0.3333, 0.4437], ["C", 1.0, 0.5, 0.4298], ["C", 0.1667, 0.8333, 0.4298], ["C", 0.0, 0.0, 0.4298], ["C", 0.1667, 0.3333, 0.4298], ["C", 0.3333, 0.6667, 0.4298], ["C", 0.3333, 0.1667, 0.4298], ["C", 0.5, 0.5, 0.4298], ["C", 0.6667, 0.8333, 0.4298], ["C", 0.5, 1.0, 0.4298], ["C", 0.6667, 0.3333, 0.4298], ["C", 0.8333, 0.6667, 0.4298], ["C", 0.8333, 0.1667, 0.4298], ["Si", 1.0, 0.5, 0.3875], ["Si", 0.1667, 0.8333, 0.3875], ["Si", 0.0, 0.0, 0.3875], ["Si", 0.1667, 0.3333, 0.3875], ["Si", 0.3333, 0.6667, 0.3875], ["Si", 0.3333, 0.1667, 0.3875], ["Si", 0.5, 0.5, 0.3875], ["Si", 0.6667, 0.8333, 0.3875], ["Si", 0.5, 1.0, 0.3875], ["Si", 0.6667, 0.3333, 0.3875], ["Si", 0.8333, 0.6667, 0.3875], ["Si", 0.8333, 0.1667, 0.3875], ["C", 0.1667, 0.6667, 0.3734], ["C", 0.3333, 0.0, 0.3734], ["C", 0.1667, 0.1667, 0.3734], ["C", 0.3333, 0.5, 0.3734], ["C", 0.5, 0.8333, 0.3734], ["C", 0.5, 0.3333, 0.3734], ["C", 0.6667, 0.6667, 0.3734], ["C", 0.8333, 0.0, 0.3734], ["C", 0.6667, 0.1667, 0.3734], ["C", 0.8333, 0.5, 0.3734], ["C", 0.0, 0.8333, 0.3734], ["C", 0.0, 0.3333, 0.3734], ["H", 0.1667, 0.6667, 0.3495], ["H", 0.3333, 0.0, 0.3495], ["H", 0.1667, 0.1667, 0.3495], ["H", 0.3333, 0.5, 0.3495], ["H", 0.5, 0.8333, 0.3495], ["H", 0.5, 0.3333, 0.3495], ["H", 0.6667, 0.6667, 0.3495], ["H", 0.8333, 0.0, 0.3495], ["H", 0.6667, 0.1667, 0.3495], ["H", 0.8333, 0.5, 0.3495], ["H", 0.0, 0.8333, 0.3495], ["H", 0.0, 0.3333, 0.3495], ["Si", 0.9983, 0.4999, 0.0002], ["Si", 0.1595, 0.8328, 0.9987], ["Si", 0.9999, 0.0023, 0.0002], ["Si", 0.1614, 0.3323, 0.0005], ["Si", 0.3311, 0.671, 0.9994], ["Si", 0.3318, 0.1717, 0.9998], ["Si", 0.5027, 0.5023, 0.0007], ["Si", 0.663, 0.8322, 0.0], ["Si", 0.5016, 0.0042, 0.9996], ["Si", 0.6641, 0.3338, 0.0008], ["Si", 0.8312, 0.6707, 0.0], ["Si", 0.8304, 0.1703, 0.9999], ["C", 0.1644, 0.6686, 0.0135], ["C", 0.3309, 0.0014, 0.0119], ["C", 0.1655, 0.1684, 0.0144], ["C", 0.3321, 0.5019, 0.0124], ["C", 0.4982, 0.8357, 0.0136], ["C", 0.4984, 0.3342, 0.0147], ["C", 0.6658, 0.6686, 0.015], ["C", 0.8314, 0.002, 0.0128], ["C", 0.6656, 0.1689, 0.0148], ["C", 0.8319, 0.5026, 0.0132], ["C", 0.9974, 0.8353, 0.0145], ["C", 0.9976, 0.334, 0.0148], ["Si", 0.1662, 0.6671, 0.0559], ["Si", 0.3327, 0.0, 0.0554], ["Si", 0.1665, 0.1667, 0.0564], ["Si", 0.3331, 0.5004, 0.0557], ["Si", 0.4996, 0.8337, 0.056], ["Si", 0.4996, 0.3331, 0.0565], ["Si", 0.6668, 0.667, 0.0565], ["Si", 0.833, 0.0003, 0.0557], ["Si", 0.6666, 0.1669, 0.0565], ["Si", 0.8331, 0.5005, 0.0559], ["Si", 0.9994, 0.8335, 0.0562], ["Si", 0.9993, 0.3331, 0.0565], ["C", 0.1667, 0.5, 0.0702], ["C", 0.3333, 0.8333, 0.0702], ["C", 0.1667, 1.0, 0.0702], ["C", 0.3333, 0.3333, 0.0702], ["C", 0.5, 0.6667, 0.0702], ["C", 0.5, 0.1667, 0.0702], ["C", 0.6667, 0.5, 0.0702], ["C", 0.8333, 0.8333, 0.0702], ["C", 0.6667, 1.0, 0.0702], ["C", 0.8333, 0.3333, 0.0702], ["C", 0.0, 0.6667, 0.0702], ["C", 0.0, 0.1667, 0.0702], ["Si", 0.1667, 0.5, 0.1126], ["Si", 0.3333, 0.8333, 0.1126], ["Si", 0.1667, 1.0, 0.1126], ["Si", 0.3333, 0.3333, 0.1126], ["Si", 0.5, 0.6667, 0.1126], ["Si", 0.5, 0.1667, 0.1126], ["Si", 0.6667, 0.5, 0.1126], ["Si", 0.8333, 0.8333, 0.1126], ["Si", 0.6667, 1.0, 0.1126], ["Si", 0.8333, 0.3333, 0.1126], ["Si", 0.0, 0.6667, 0.1126], ["Si", 0.0, 0.1667, 0.1126], ["C", 0.1667, 0.6667, 0.1267], ["C", 0.3333, 0.0, 0.1267], ["C", 0.1667, 0.1667, 0.1267], ["C", 0.3333, 0.5, 0.1267], ["C", 0.5, 0.8333, 0.1267], ["C", 0.5, 0.3333, 0.1267], ["C", 0.6667, 0.6667, 0.1267], ["C", 0.8333, 0.0, 0.1267], ["C", 0.6667, 0.1667, 0.1267], ["C", 0.8333, 0.5, 0.1267], ["C", 0.0, 0.8333, 0.1267], ["C", 0.0, 0.3333, 0.1267], ["Si", 0.1667, 0.6667, 0.1689], ["Si", 0.3333, 0.0, 0.1689], ["Si", 0.1667, 0.1667, 0.1689], ["Si", 0.3333, 0.5, 0.1689], ["Si", 0.5, 0.8333, 0.1689], ["Si", 0.5, 0.3333, 0.1689], ["Si", 0.6667, 0.6667, 0.1689], ["Si", 0.8333, 0.0, 0.1689], ["Si", 0.6667, 0.1667, 0.1689], ["Si", 0.8333, 0.5, 0.1689], ["Si", 0.0, 0.8333, 0.1689], ["Si", 0.0, 0.3333, 0.1689], ["C", 1.0, 0.5, 0.1828], ["C", 0.1667, 0.8333, 0.1828], ["C", 0.0, 0.0, 0.1828], ["C", 0.1667, 0.3333, 0.1828], ["C", 0.3333, 0.6667, 0.1828], ["C", 0.3333, 0.1667, 0.1828], ["C", 0.5, 0.5, 0.1828], ["C", 0.6667, 0.8333, 0.1828], ["C", 0.5, 1.0, 0.1828], ["C", 0.6667, 0.3333, 0.1828], ["C", 0.8333, 0.6667, 0.1828], ["C", 0.8333, 0.1667, 0.1828], ["Si", 1.0, 0.5, 0.2251], ["Si", 0.1667, 0.8333, 0.2251], ["Si", 0.0, 0.0, 0.2251], ["Si", 0.1667, 0.3333, 0.2251], ["Si", 0.3333, 0.6667, 0.2251], ["Si", 0.3333, 0.1667, 0.2251], ["Si", 0.5, 0.5, 0.2251], ["Si", 0.6667, 0.8333, 0.2251], ["Si", 0.5, 1.0, 0.2251], ["Si", 0.6667, 0.3333, 0.2251], ["Si", 0.8333, 0.6667, 0.2251], ["Si", 0.8333, 0.1667, 0.2251], ["C", 0.1667, 0.6667, 0.2392], ["C", 0.3333, 0.0, 0.2392], ["C", 0.1667, 0.1667, 0.2392], ["C", 0.3333, 0.5, 0.2392], ["C", 0.5, 0.8333, 0.2392], ["C", 0.5, 0.3333, 0.2392], ["C", 0.6667, 0.6667, 0.2392], ["C", 0.8333, 0.0, 0.2392], ["C", 0.6667, 0.1667, 0.2392], ["C", 0.8333, 0.5, 0.2392], ["C", 0.0, 0.8333, 0.2392], ["C", 0.0, 0.3333, 0.2392], ["H", 0.1667, 0.6667, 0.2632], ["H", 0.3333, 0.0, 0.2632], ["H", 0.1667, 0.1667, 0.2632], ["H", 0.3333, 0.5, 0.2632], ["H", 0.5, 0.8333, 0.2632], ["H", 0.5, 0.3333, 0.2632], ["H", 0.6667, 0.6667, 0.2632], ["H", 0.8333, 0.0, 0.2632], ["H", 0.6667, 0.1667, 0.2632], ["H", 0.8333, 0.5, 0.2632], ["H", 0.0, 0.8333, 0.2632], ["H", 0.0, 0.3333, 0.2632], ["O", 0.8232, 0.8073, 0.9167], ["O", 0.8504, 0.5381, 0.7057], ["O", 0.5274, 0.5034, 0.9645], ["O", 0.9066, 0.1822, 0.7604], ["O", 0.5319, 0.1593, 0.8515], ["O", 0.9958, 0.0176, 0.8082], ["O", 0.3291, 0.6842, 0.9627], ["Ti", 0.4444, 0.4733, 0.8898], ["Si", 0.1411, 0.7881, 0.8793], ["O", 0.6737, 0.3085, 0.6495], ["Ti", 0.9285, 0.0195, 0.7721], ["O", 0.0482, 0.7205, 0.7515], ["Ti", 0.6735, 0.158, 0.6716], ["O", 0.0156, 0.0073, 0.9634], ["O", 0.7288, 0.4997, 0.7555], ["O", 0.4943, 0.8597, 0.847], ["O", 0.4694, 0.7073, 0.7495], ["O", 0.1506, 0.6516, 0.6959], ["O", 0.5622, 0.6019, 0.7878], ["O", 0.8552, 0.6553, 0.6488], ["O", 0.5931, 0.0093, 0.9063], ["Ti", 0.7436, 0.1152, 0.7392], ["O", 0.4326, 0.6709, 0.695], ["Ti", 0.6766, 0.3721, 0.7198], ["O", 0.333, 0.1974, 0.9628], ["O", 0.8486, 0.283, 0.9103], ["O", 0.2223, 0.0587, 0.6946], ["O", 0.3342, 0.3212, 0.9137], ["Ti", 0.3998, 0.2289, 0.6866], ["O", 0.3719, 0.1863, 0.7459], ["Ti", 0.3619, 0.57, 0.7779], ["O", 0.072, 0.077, 0.745], ["O", 0.528, 0.1746, 0.6999], ["O", 0.8263, 0.1868, 0.963], ["O", 0.7087, 0.7348, 0.7163], ["O", 0.7794, 0.2596, 0.7105], ["O", 0.4798, 0.6493, 0.9148], ["Ti", 0.6684, 0.6895, 0.9375], ["O", 0.6712, 0.8226, 0.6503], ["Ti", 0.6671, 0.5006, 0.7948], ["Ti", 0.1162, 0.0601, 0.8415], ["O", 0.5592, 0.4156, 0.7022], ["O", 0.073, 0.1796, 0.86], ["O", 0.1171, 0.6748, 0.8505], ["O", 0.2986, 0.647, 0.8072], ["O", 0.1325, 0.0082, 0.9162], ["O", 0.5239, 0.022, 0.9632], ["O", 0.2747, 0.3805, 0.7681], ["Ti", 0.8973, 0.7033, 0.7328], ["O", 0.298, 0.162, 0.828], ["O", 0.3159, 0.6302, 0.6471], ["Ti", 0.6594, 0.7486, 0.7563], ["O", 0.5431, 0.2198, 0.9159], ["O", 0.1778, 0.3422, 0.6483], ["O", 0.0128, 0.5414, 0.7978], ["Ti", 0.3278, 0.487, 0.6687], ["O", 0.9949, 0.5026, 0.6484], ["Si", 0.4669, 0.2553, 0.8377], ["Ti", 0.6509, 0.1518, 0.9359], ["O", 0.4872, 0.3919, 0.8572], ["O", 0.7771, 0.0866, 0.8601], ["O", 0.3658, 0.8988, 0.7248], ["O", 0.2921, 0.3395, 0.7026], ["Ti", 0.3195, 0.6679, 0.9228], ["O", 0.2938, 0.8985, 0.7832], ["O", 0.9487, 0.3732, 0.8522], ["Ti", 0.9381, 0.2259, 0.8771], ["O", 0.132, 0.8241, 0.9627], ["O", 0.3506, 0.5603, 0.8644], ["O", 0.7184, 0.9347, 0.7631], ["O", 0.1376, 0.3127, 0.964], ["O", 0.5978, 0.1237, 0.7592], ["Ti", 0.2415, 0.2446, 0.7395], ["O", 0.994, 0.8099, 0.6972], ["O", 0.6742, 0.9843, 0.7032], ["O", 0.6056, 0.5043, 0.9118], ["Ti", 0.4006, 0.0285, 0.7543], ["O", 0.1496, 0.8379, 0.6514], ["Ti", 0.1642, 0.6959, 0.7795], ["O", 0.8295, 0.6864, 0.9631], ["Ti", 0.9993, 0.833, 0.9355], ["O", 0.137, 0.9169, 0.861], ["O", 0.8553, 0.798, 0.7648], ["Ti", 0.6279, 0.807, 0.6892], ["O", 0.5219, 0.0081, 0.6501], ["Ti", 0.3254, 0.6958, 0.8499], ["Ti", 0.9467, 0.5206, 0.8347], ["O", 0.021, 0.9932, 0.6507], ["O", 0.5453, 0.3198, 0.8047], ["Ti", 0.5071, 0.3363, 0.9384], ["O", 0.4778, 0.494, 0.6487], ["O", 0.6498, 0.3214, 0.964], ["O", 0.8216, 0.1637, 0.6495], ["O", 0.3601, 0.1878, 0.6478], ["Si", 0.1011, 0.9366, 0.6736], ["Ti", 0.9991, 0.3486, 0.9387], ["Ti", 0.1531, 0.1621, 0.9355], ["O", 0.2128, 0.5968, 0.7529], ["Ti", 0.5892, 0.0326, 0.8671], ["O", 0.9965, 0.4827, 0.964], ["Ti", 0.9804, 0.6254, 0.6737], ["Ti", 0.3045, 0.7106, 0.7179], ["O", 0.2918, 0.7878, 0.8898], ["O", 0.0294, 0.2052, 0.9144], ["O", 0.794, 0.5526, 0.8252], ["O", 0.6541, 0.8138, 0.9638], ["O", 0.1625, 0.5015, 0.9163], ["O", 0.0241, 0.7222, 0.9053]]}, "definitions": "The barrier for holes is the channel's valence edge less the insulator's, and that for electrons is the insulator's conduction edge less the channel's. By our own rule, the glass's valence edge passes over one filled level for every 20 anions, which in oxides usually puts it 0.2 to 0.7 eV under the highest, and with nitrogen can put it further. Its conduction edge passes over up to as many empty levels that are spread over fewer than ten atoms.", "notes_on_the_results": {"known_limit": "Against 12 measured cases on GaN and SiC, ten of this method's conduction edges were within about 0.8 eV, as often high as low. MgO's was about 3 eV too low, and that of an oxide of Al and Ti 1.5 eV too high. So a change in the barrier for electrons between insulators was no better than predicting none. "}, "run_times": ["r²SCAN and HSE06 on the channel's crystal (8 atoms): 8 s on 16 vCPUs (Intel Xeon).", "melt, quench and vibrations of the glass with PET-MAD, 6 runs (108 atoms): 3,238 to 3,544 s each on 4 vCPUs (AMD EPYC).", "r²SCAN relaxation of the glass in the DFT code, 6 runs (108 atoms): 211 to 749 s each on 16 vCPUs (AMD EPYC, Intel Xeon).", "levels of the glass in the DFT code, once with HSE06 and twice with dielectric-dependent PBE0, 6 runs (108 atoms): 334 to 877 s each on 16 vCPUs (AMD EPYC, Intel Xeon).", "melt and quench of the insulator on the channel with PET-MAD, 10 runs (276 atoms): 779 to 1,885 s each on 16 vCPUs (AMD EPYC, Intel Xeon).", "r²SCAN relaxation of the stack in the DFT code, 10 runs (372 atoms): 188 to 739 s each on 16 vCPUs (AMD EPYC, Intel Xeon)."]}